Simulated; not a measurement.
{"formula": "Ca2I3Cl", "space_group": "C2/m", "property": "relaxed structure and formation energy", "method": {"name": "r²SCAN+rVV10", "program": "our DFT code", "known_error": "On layered crystals in our tests, it missed measured formation enthalpies by 0.08 eV per atom and volumes by 1.9% on average. Its competing phases and elements may have used any of our builds. Put on one zero, their energies agreed within 0.13 meV per atom in nine of ten, but about one magnetic run in fifty ended in another state."}, "notes": ["A learned potential took the relaxation's first steps, and DFT finished it. No distortion of lower symmetry was looked for, except any that an order of spins or orbitals brings, so the crystal may be unstable against one.", "The values with spin–orbit coupling rest on a further run, with no atom moved. All the others leave it out. In our tests on six compounds, our DFT code and VASP differed by 0.01 eV per atom on average in the coupling's effect on the formation energy.", "The hull is built from a list of measured and predicted phases of these elements, in the same method. Most of those were relaxed by a learned potential and then loosely by DFT, which in a few left the potential's cell as it was.", "A label such as Ca1 counts that element's sites, in the structure's order.", "The formation energy is relative to fcc Ca, solid I₂ and Cl₂ molecules.", "Our list of phases has no other structure of this formula, so none was compared.", "The gap of a halide in r²SCAN+rVV10 is typically 25 to 35% too narrow, by our tests.", "With spin–orbit coupling a gap in r²SCAN+rVV10 is usually too narrow, so it needn't be nearer the real one than the gap without."], "caution": "Some of these results are doubtful; see the notes after them.", "values": {"formation_energy_eV_per_atom": -2.065, "energy_above_hull_meV_per_atom": 24, "cohesive_energy_eV_per_atom": 3.75, "band_gap_eV": 4.1, "gap_is_direct": false, "least_direct_gap_eV": 4.21, "density_g_per_cm3": 3.6, "volume_Å3_per_atom": 38.2, "magnetic_order": "none", "formation_energy_with_spin_orbit_eV_per_atom": -2.05, "band_gap_with_spin_orbit_eV": 3.8, "least_direct_gap_with_spin_orbit_eV": 3.93, "dimensions_of_bonding": 2, "is_polar": false, "nearest_neighbours_Å": {"Ca–Cl": 2.76, "Ca–I": 3.08}, "neighbours": {"Ca1": "1 Cl at 2.76 Å and 5 I (2 at 3.10, 2 at 3.11 and 1 at 3.19 Å) [CaClI₅ octahedron, angles 86 to 95°]", "Ca2": "2 Cl at 2.78 Å (104° apart) and 4 I (1 at 3.08, 1 at 3.11 and 2 at 3.16 Å) [CaCl₂I₄ octahedron, angles 84 to 104°]", "I1": "3 Ca (1 at 3.08 and 2 at 3.16 Å)", "I2": "3 Ca (2 at 3.11 and 1 at 3.19 Å)", "I3": "3 Ca (2 at 3.10 and 1 at 3.11 Å)", "Cl": "3 Ca (1 at 2.76 and 2 at 2.78 Å)"}, "lowest_mixture_of_other_formulas": [{"formula": "CaI2", "space_group": "P-3m1", "share_of_atoms": 0.75, "formation_energy_eV_per_atom": -1.849, "structure_is_from": "the Materials Project"}, {"formula": "CaCl2", "space_group": "Pbca", "share_of_atoms": 0.25, "formation_energy_eV_per_atom": -2.808, "structure_is_by_analogy": true}], "energy_above_that_mixture_meV_per_atom": 24}, "structure": {"cell": {"a": 18.51, "b": 4.377, "c": 15.073, "beta": 131.35}, "sites": [["Ca", "4i", 0.2508, 0, 0.3721], ["Ca", "4i", 0.2442, 0, 0.8654], ["I", "4i", 0.1231, 0, 0.9384], ["I", "4i", 0.1188, 0, 0.4382], ["I", "4i", 0.3815, 0, 0.814], ["Cl", "4i", 0.3434, 0, 0.2856]], "relaxed_in": "r²SCAN+rVV10", "before_relaxation": {"source": "a calculated one from the Alexandria database", "space_group": "C2/m", "cell": {"a": 20.297, "b": 4.423, "c": 15.252, "beta": 127.71}, "sites": [["Ca", "4i", 0.2383, 0, 0.3619], ["Ca", "4i", 0.2611, 0, 0.8808], ["I", "4i", 0.1333, 0, 0.9328], ["I", "4i", 0.1419, 0, 0.4655], ["I", "4i", 0.3796, 0, 0.8112], ["Cl", "4i", 0.3131, 0, 0.2598]]}}, "notes_on_the_results": {"notes": ["The crystal's relaxation moved far from the starting structure.", "Through its 5 I and 1 Cl, Ca1 shares edges with 6 Ca. Through its 4 I and 2 Cl, Ca2 shares edges with 6 Ca.", "The strongest bonds, judged by their lengths, form layers, and the shortest contact between those is I–I at 4.15 Å.", "The CaCl₂ in the mixture lies 10 meV per atom below a measured form, which is in space group Pnnm (COD 1011280).", "No moments survive from a start with parallel spins.", "The band gap is indirect, from Γ to the zone-boundary point k = (1, 0, −1). The least direct gap lies at a point near k = (0.35, 0, −0.59). Here k is in the reciprocal axes of the conventional cell."]}, "run_times": {"relaxation_and_ground_state": ["The learned potential PET-MAD, first guess at the structure, which DFT may not use (12 atoms): 13 s on 4 vCPUs (AMD EPYC).", "Our DFT code, r²SCAN+rVV10 single point, 2 runs (12 atoms): 22 s (24 k-points) and 29 s (20 k-points, spin-polarised) on 4 vCPUs (Intel Xeon).", "Our DFT code, r²SCAN+rVV10 relaxation, 3 runs (12 atoms): from 6 s (24 k-points, 3 steps) to 10 s (20 k-points, 8 steps) on 16 vCPUs (AMD EPYC), summing to 24 s.", "Our DFT code, r²SCAN+rVV10 single point with band energies, 3 runs (12 atoms, 24 k-points): from 5 s (bands at 22 k-points) to 10 s (bands at 27 k-points) on 16 vCPUs, summing to 25 s.", "Our DFT code, r²SCAN+rVV10+SOC single point with band energies, 2 runs (12 atoms, 24 k-points): 17 s (with a search for the band edges over many further k-points) and 25 s (bands at 12 k-points) on 16 vCPUs.", "Together these used 29 vCPU-minutes."]}}